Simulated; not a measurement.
{"formula": "LaAg", "space_group": "Pm-3m", "property": "the elastic constants, and the bulk, shear and Young's moduli", "method": {"name": "small strains, starting from the crystal as relaxed in revPBE", "program": "our DFT code", "run_in": "revPBE", "as_run": ["Our DFT code strained the relaxed crystal, in revPBE."], "in_general": "The cell is strained slightly along each independent direction, its atoms are relaxed, and the elastic constants are read from the stresses, in the ground state's own method and magnetic order. The moduli are Hill's means for a dense polycrystal at 0 K. They say how a perfect crystal gives at first, and nothing of when it yields or breaks. Our DFT code, VASP or ABINIT gives the forces and stresses, and our own scripts fit the constants to them. Outside our DFT code they also relax the atoms, and they correct VASP's stress for its cutoff."}, "notes": ["Our DFT code strained the relaxed crystal, in revPBE."], "structure": {"cell": {"a": 3.868}, "sites": [["La", "1a", 0, 0, 0], ["Ag", "1b", 0.5, 0.5, 0.5]], "relaxed_in": "revPBE", "starting_structure": "a calculated one from the Materials Project"}, "values": {"bulk_modulus_in_GPa": 46, "shear_modulus_in_GPa": 15, "Young's_modulus_in_GPa": 40}, "notes_on_the_results": {"notes": ["Elastic constants in GPa (atoms relaxed under strains of about 2%): C₁₁ = 58.3, C₁₂ = 40.6, C₄₄ = 21.0.", "A polycrystal, by Hill's mean: bulk modulus 46.5 GPa, shear modulus 14.8 GPa, Young's modulus 40.2 GPa, Poisson's ratio 0.36."]}, "run_times": {"this_calculation": ["Our DFT code, revPBE relaxation in a fixed cell for the elastic constants, 2 runs (2 atoms, 21×21×21 k-mesh, 1 step): 8 s each on 16 vCPUs."]}}